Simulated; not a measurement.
{"formula": "MoP", "space_group": "Pnma", "property": "phonon-limited electrical resistivity", "method": {"name": "Harmonic phonons and their coupling to the electrons by linear response in r²SCAN, without spin–orbit coupling, and then the Boltzmann equation, whose result our own script scales to the converged plasma energy", "program": "dft", "known_error": "In our tests it gave 0.35 to 1.6 times the measured resistivities of 37 compounds, and typically 0.85 times."}, "notes": ["The mesh of phonons stands for a supercell 11 Å wide. The electrons' smearing of 0.4 eV, with which the phonons were calculated, can hide a weak charge-density wave. For the sums over the Fermi surface, the phonons and their coupling were interpolated onto a much denser mesh.", "The resistivity that is given without an axis is the inverse of the conductivity's mean over directions, the mean free path is a mean too, and the plasma energy a root mean square.", "The mean free path isn't scaled to the converged plasma energy, and its convergence with the mesh for the Fermi surface wasn't checked. With an eighth of the points on the mesh for the Fermi surface, the resistivity comes out within 1%, and the wire's differs by under 1%. The full mesh's density of states is within 3% of the converged one. The phonons' own mesh wasn't refined. At q = (0, 0.5, 0), q = (0, 0.5, 0.5), q = (0.5, 0, 0) and q = (0.5, 0, 0.5) in the reciprocal axes of the cell that is given, where a distortion would double the primitive cell, the phonons are merely interpolated, so an instability there could be missed.", "In our tests on 20 superconductors, λ in r²SCAN was typically 1.5 times the value inferred from experiment."], "values": {"resistivity_300K_microohm_cm": 43, "resistivity_by_axis_300K_microohm_cm": {"a": 32, "b": 40, "c": 71}, "resistivity_rise_300K_percent_per_K": 0.39, "resistivity_77K_microohm_cm": 4.7, "resistivity_of_8nm_wire_along_best_of_three_axes_300K_microohm_cm": 44, "current_weighted_mean_free_path_300K_nm": 4.0, "drude_lifetime_300K_fs": 9.6, "electronic_thermal_conductivity_by_wiedemann_franz_300K_W_per_m_K": 17, "plasma_energy_eV": 3.5, "plasma_energy_by_axis_eV": {"a": 4.0, "b": 3.6, "c": 2.6}, "root_mean_square_fermi_speed_1e6_m_per_s": 0.38, "states_of_both_spins_at_fermi_level_per_eV_per_atom": 0.47, "electron_phonon_coupling_lambda": 0.45, "transport_electron_phonon_coupling": 0.47, "phonon_energy_below_which_half_of_the_transport_coupling_lies_meV": 23, "phonon_energy_below_which_half_of_the_resistivity_at_77K_lies_meV": 19}, "structure": {"cell": {"a": 5.721, "b": 3.251, "c": 6.246}, "sites": [["Mo", "4c", 0.0126, 0.25, 0.1888], ["P", "4c", 0.1862, 0.25, 0.5664]], "relaxed_in": "r²SCAN", "starting_structure": "a calculated one from the Alexandria database"}, "ground_state": {"method": "r²SCAN", "program": "dft", "energy_above_hull_meV_per_atom": 99, "magnetic_order": "none"}, "notes_on_the_results": {"notes": ["In μΩ cm, the resistivity is 1207 times the transport coupling, λ_tr, over the square of the plasma energy in eV, times 0.92 for how fully 300 K excites the phonons, and times 0.99 for the rest: the current favours the states that scatter least, and the bands change within kT of the Fermi level. The rise with temperature and the value at 77 K are by Ziman's formula, which at 77 K lay 10 to 80% above the full Boltzmann equation in our tests.", "The wire is a square one along a, the best of three directions at right angles, whose walls scatter every electron diffusely. Wires in other directions may differ: in our two tests on cubic metals, they gave up to 7% more in NiAl, and about twice as much in ReO₃.", "The remaining notes are on the crystal's structure and ground state.", "The crystal lies 99 meV per atom above another structure of this formula, a measured one (COD 1539074) in space group P-6m2."]}, "run_times": {"this_property": ["r²SCAN single point, 2 runs (8 atoms): 5 s (90 k-points) and 12 s (792 k-points) on 4 vCPUs (AMD EPYC).", "r²SCAN relaxation (8 atoms, 320 k-points, 6 steps): 8 s on 16 vCPUs (AMD EPYC).", "r²SCAN DFPT electron–phonon coupling with its ground state, Boltzmann resistivity and Eliashberg equations (8 atoms, 324 k-points, 12-point q-mesh, 6,144-point fine k- and q-mesh): 17 min on 60 vCPUs (Intel Xeon).", "Together these used 17 vCPU-hours."]}}